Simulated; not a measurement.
{"formula": "La4Bi2SbN2", "space_group": "C2/m", "property": "orbital make-up of the electronic states", "method": {"name": "r²SCAN+rVV10, with Löwdin's projections of the states", "program": "our DFT code", "known_error": "In our tests on 61 crystals, our DFT code and VASP agreed within 0.05 eV on a centre and 1 point on a share nine times in ten, but another choice of orbitals often changes a share by 10 to 60% of itself, and typically moves a centre by 0.1 eV, or by 0.3 for an early metal's d and 0.7 for a metal's p."}, "notes": ["Our DFT code projects the states on free atoms' orbitals, made orthogonal by Löwdin's method, and our own script averages over energy, so counts and shares are approximate.", "A shell's centre is the mean energy of the middle 80% of its filled states, over all its element's atoms, and its marks are the means around their 10% and 90% points. Its count includes its share of the bonds, so a formally empty shell has one too.", "What a shell has below the lowest energy that is counted, as in the 2s bands of N, O and F, is left out, so its count can be short.", "Energies are from the Fermi level, and states are counted down to −12 eV, or −17 for Bi 6s and Sb 5s. A shell may have gaps between its marks, so its centre is a mean and needn't be a level. Weight in a distant band can pull a mark far out, and the centre too.", "Densities of states are of both spins, and are converged to about 5%, except beside narrow peaks and in dips. Those at the Fermi level are averaged over about 0.1 eV, so beside a steep edge they take in its tail.", "The rest of the states lies in shells that aren't named, such as most elements' outer s, or in no orbital, as between the atoms. Most metals' empty p shells aren't projected on, so their neighbours' counts and shares take in part of that weight.", "The d shell of La is wide enough to take in part of the neighbours' states, so its weight in the filled states and at the Fermi level can be too high.", "The f shell of La is empty in the free atom, so its count is mixed in from other states, and its weight in the filled states and at the Fermi level depends much on the projection.", "These states are calculated without spin–orbit coupling, which would split Bi 6p and Sb 5p."], "structure": {"cell": {"a": 18.046, "b": 4.142, "c": 7.571, "beta": 113.72}, "sites": [["La", "4i", 0.2221, 0, 0.2787], ["La", "4i", 0.4437, 0, 0.6426], ["Bi", "4i", 0.121, 0, 0.7718], ["Sb", "2a", 0, 0, 0], ["N", "4i", 0.3175, 0, 0.6155]], "relaxed_in": "r²SCAN+rVV10", "starting_structure": "a calculated one from the Alexandria database"}, "values": {"filled_shells": {"La 5d": {"electrons_per_atom": 1.8, "centre_eV": -2.5, "lower_mark_eV": -7.8, "upper_mark_eV": -0.9}, "La 4f": {"electrons_per_atom": 0.2, "centre_eV": -1.7, "lower_mark_eV": -4.4, "upper_mark_eV": -0.5}, "Bi 6s": {"electrons_per_atom": 1.7, "centre_eV": -10.26, "lower_mark_eV": -10.6, "upper_mark_eV": -8.7}, "Bi 6p": {"electrons_per_atom": 3.6, "centre_eV": -1.52, "lower_mark_eV": -3.1, "upper_mark_eV": -0.5}, "Sb 5s": {"electrons_per_atom": 1.6, "centre_eV": -8.69, "lower_mark_eV": -10.1, "upper_mark_eV": -6.6}, "Sb 5p": {"electrons_per_atom": 3.4, "centre_eV": -2.07, "lower_mark_eV": -3.2, "upper_mark_eV": -0.7}, "N 2p": {"electrons_per_atom": 3.8, "centre_eV": -2.34, "lower_mark_eV": -3.0, "upper_mark_eV": -1.4}}, "states_at_the_fermi_level_per_eV_per_atom": 0.14, "mean_states_per_eV_per_atom_in_ranges_from_the_fermi_level": {"−1.5 to 0 eV": 0.58, "−0.3 to 0 eV": 0.16, "0 to 0.3 eV": 0.16, "0 to 1.5 eV": 0.29}, "shares_at_the_fermi_level_percent": {"Bi 6p": 54, "La 5d": 25, "Sb 5p": 7, "La 4f": 6, "N 2p": 3, "Bi 6s": 1, "the rest": 4}, "states_at_the_fermi_level_per_eV_per_atom_of_its_element": {"La 5d": 0.081, "La 4f": 0.018, "Bi 6s": 0.005, "Bi 6p": 0.34, "Sb 5s": 0.005, "Sb 5p": 0.09, "N 2p": 0.018}}, "ground_state": {"method": "r²SCAN+rVV10", "program": "our DFT code", "energy_above_hull_meV_per_atom": 69, "magnetic_order": "none"}, "notes_on_the_results": {"notes": ["Within 1.5 eV of the Fermi level the density of states, per eV and atom and averaged over about 0.1 eV, is highest (1.02) at −0.60 eV. It stays above half of that from −0.93 to −0.43 eV. Within 1.5 eV of the Fermi level it is lowest (0.11) at +0.60 eV.", "The remaining notes are on the crystal's structure and ground state.", "Spin–orbit coupling takes the ground state's density of states at the Fermi level from 0.14 to 0.18 per eV per atom."]}, "run_times": {"this_property": ["Our DFT code, r²SCAN+rVV10 single point with density of states (9 atoms, 405 k-points, 2,560-point k-mesh for the density of states): 79 s on 16 vCPUs (AMD EPYC)."]}}